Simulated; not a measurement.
{"formula": "NbFe9Al2", "space_group": "P4/mmm", "property": "magnetic moments under pressure", "method": {"name": "r²SCAN, from cells of slightly less and more volume with the shape and atoms relaxed, at 0 K", "program": "dft", "known_error": "In our tests of r²SCAN on three strongly magnetic metals, the net moment's fall with pressure was within 12% of the measured one in two of them, but three times too small in YFe₂, and in 29 crystals whose d ln m/d ln V was 1 or more, another meta-GGA found no magnetic order in half, and typically differed by a factor of two in the rest."}, "notes": ["The remaining notes are on the crystal's structure and ground state.", "r²SCAN puts the magnetic metals Cr, Fe and Co too low in energy beside many of their compounds, so one that has been made can seem unstable, most of all where that element is among its competing phases.", "r²SCAN can give a metal moments that are too large, or that the real one lacks, and can choose the wrong order."], "caution": "Some of these results are doubtful; see the notes after them.", "values": {"log_moment_slope_with_log_volume": 0.89, "hydrostatic_bulk_modulus_GPa": 165}, "structure": {"cell": {"a": 3.596, "c": 11.474}, "sites": [["Nb", "1a", 0, 0, 0], ["Fe", "1c", 0.5, 0.5, 0], ["Fe", "2e", 0, 0.5, 0.5], ["Fe", "2h", 0.5, 0.5, 0.3407], ["Fe", "4i", 0, 0.5, 0.1786], ["Al", "2g", 0, 0, 0.339]], "relaxed_in": "r²SCAN", "starting_structure": "a guess, made by putting other elements into another crystal's structure, and relaxing or resizing it with learned potentials"}, "ground_state": {"method": "r²SCAN", "program": "dft", "energy_above_hull_meV_per_atom": 93, "magnetic_order": "ferrimagnetic"}, "notes_on_the_results": {"notes": ["With 2% less and more volume (steps of 0.02 in ln V), and the shape and atoms relaxed, in the same magnetic order, the pressure changes by +3.58 and −3.01 GPa, which is a bulk modulus of 165 GPa. Each 1% of volume changes a by 0.26% and c by 0.47%.", "The integral of the spin density's size, which is 2.07 μB per atom, changes by −1.62% when squeezed and by +1.94% when stretched, so d ln m/d ln V is 0.89. The net moment changes by −0.176 and +0.278 μB per formula unit.", "Its elastic constants didn't settle whether the structure is mechanically stable, and these results are for it with its symmetry kept."]}, "run_times": {"this_property": ["r²SCAN relaxation in a fixed cell, 7 runs (12 atoms, 588 k-points, spin-polarised): from 25 s (2 steps) to 63 s (4 steps) on 16 vCPUs (Intel Xeon), summing to 4.3 min."]}}